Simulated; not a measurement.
{"formula": "Na3Tl3SnO8", "space_group": "R-3m", "property": "Bader charges", "method": {"name": "r²SCAN, with Bader's analysis of the density", "program": "our DFT code", "known_error": "In our tests on over 100 crystals, our DFT code's and VASP's mean charges of an element differed by 0.01 e in the median, and by about 0.3 e at most, in perchlorates, where our DFT code's match a calculation with all the electrons."}, "notes": ["Sites are numbered by element in the order of the structure's list, and are given only where an element's atoms differ by 0.05 e or more.", "A Bader charge is not an oxidation state: in a salt it's usually smaller, and in an alloy it also counts how the atoms share the space.", "Our own script averages the atoms' charges, and gives any maximum of the density on a bond between two like atoms of a non-metal or metalloid to those atoms.", "The values leave out spin–orbit coupling.", "The remaining notes are on the crystal's structure and ground state.", "The gap of an oxide of Zn, Cd, In or tetravalent Sn in r²SCAN is often half the real one."], "structure": {"cell": {"a": 6.65, "c": 16.575}, "sites": [["Na", "9d", 0.5, 0, 0.5], ["Tl", "9e", 0.5, 0, 0], ["Sn", "3a", 0, 0, 0], ["O", "6c", 0, 0, 0.2598], ["O", "18h", 0.1517, 0.8483, 0.0694]], "relaxed_in": "r²SCAN", "starting_structure": "a calculated one from the Alexandria database"}, "values": {"mean_charges_e": {"Na": 0.88, "Tl": 1.54, "Sn": 2.46, "O": -1.21}, "charges_of_unlike_sites_e": {"O1": -1.17, "O2": -1.23}, "mean_basin_volumes_Å3": {"Na": 8.4, "Tl": 16.3, "Sn": 10.1, "O": 15.7}}, "ground_state": {"method": "r²SCAN", "program": "our DFT code", "energy_above_hull_meV_per_atom": 22, "magnetic_order": "none"}, "run_times": {"this_property": ["Our DFT code, r²SCAN single point with Bader charges (15 atoms, 6×6×6 k-mesh): 13 s on 4 vCPUs (Intel Xeon)."]}}